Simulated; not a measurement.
{"formula": "CaAg3Sb2", "space_group": "Immm", "property": "plasma frequency and Fermi velocity", "method": {"name": "r²SCAN", "program": "The DFT code and BoltzTraP2 26.3.1", "known_error": "In our tests on 28 metals, its plasma frequencies missed the measured ones by 13% in the median and were mostly too high, most of all in the magnets Fe and FeSn, at 1.7 and 2.6 times the measured."}, "notes": ["BoltzTraP2 interpolated the bands from 6581 irreducible k-points. The sums over the Fermi surface are at 300 K, without spin–orbit coupling. The plasma frequency is Drude's, unscreened. All electrons are taken to have one mean free path λ, which isn't calculated. Correlations that make electrons heavier are left out."], "values": {"plasma_frequency_eV": 1.55, "rms_fermi_velocity_1e5_m_per_s": 3.75, "resistivity_times_mean_free_path_1e-16_ohm_m2": 93.9, "lowest_plasma_frequency_eV": 0.93, "highest_plasma_frequency_eV": 2.3, "resistivity_times_mean_free_path_along_best_axis_1e-16_ohm_m2": 52.5, "resistivity_times_mean_free_path_along_worst_axis_1e-16_ohm_m2": 204}, "structure": {"cell": {"a": 4.659, "b": 8.52, "c": 14.229}, "sites": [["Ca", "4i", 0, 0, 0.1366], ["Ag", "4g", 0, 0.341, 0], ["Ag", "8l", 0, 0.2257, 0.3109], ["Sb", "4h", 0, 0.3318, 0.5], ["Sb", "4j", 0.5, 0, 0.3134]], "relaxed_in": "r²SCAN", "starting_structure": "a calculated one from the Alexandria database"}, "ground_state": {"method": "r²SCAN", "program": "dft", "energy_above_hull_meV_per_atom": 86, "magnetic_order": "none"}, "notes_on_the_results": {"notes": ["The plasma frequency is 2.30 eV along a, 1.02 along b and 0.93 along c, with a root mean square of 1.55. On their own k-mesh, these sums have 0.15 states per eV and atom at the Fermi level.", "The resistivity times λ is 52.5 × 10⁻¹⁶ Ω m² along a, 125 along b and 204 along c, with a harmonic mean of 93.9."]}, "run_times": {"this_property": ["r²SCAN single point with band energies, 19 runs (12 atoms, 192 k-points): from 10 s (bands at 135 k-points) to 71 s (bands at 320 k-points) on 16 vCPUs, summing to 13 min.", "BoltzTraP2, band interpolation and Boltzmann transport, 5 runs (12 atoms, 5 bands): from 5 s (58 irreducible k-points) to 49 s (2,349 irreducible k-points) on 4 vCPUs (AMD EPYC), summing to 73 s.", "BoltzTraP2, band interpolation and Boltzmann transport (12 atoms, 5 bands, 6,581 irreducible k-points): 2.3 min on 32 vCPUs (Intel Xeon).", "Together these used 4.9 vCPU-hours."]}}